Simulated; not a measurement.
{"formula": "Co2As2O7", "space_group": "P-1", "property": "relaxed structure and formation energy", "method": {"name": "r²SCAN+U (U = 2.3 eV on Co)", "program": "dft", "known_error": "On oxides and halides with a U in our tests, it missed measured formation enthalpies by 0.03 eV per atom and volumes by 1% on average. Its competing phases and elements may have used any of our builds. Put on one zero, their energies agreed within 0.13 meV per atom in nine of ten, but about one magnetic run in fifty ended in another state."}, "notes": ["A learned potential took the relaxation's first steps, and DFT finished it. No distortion of lower symmetry was looked for, except any that an order of spins or orbitals brings, so the crystal may be unstable against one.", "The hull is built from a list of measured and predicted phases of these elements, in the same method. Most of those were relaxed by a learned potential and then loosely by DFT, which in a few left the potential's cell as it was.", "The energies of the metals with a U, and of O₂, F₂ and Cl₂, each have a shift that is fitted to measured formation enthalpies.", "A label such as Co1 counts that element's sites, in the structure's order.", "The formation energy is relative to Co's fitted energy, black As (not its usual form) and O₂'s fitted energy.", "Its gap is called direct or indirect in the zone of the magnetic cell, which is twice as large as the crystal's primitive cell and folds its bands.", "In our tests on oxides, the gap in r²SCAN with a U missed measured ones by 0.5 eV on average, and was about as often too wide as too narrow.", "r²SCAN+U can choose the wrong magnetic order, or give one to a crystal that really has none."], "caution": "Some of these results are doubtful; see the notes after them.", "structure": {"cell": {"a": 5.338, "b": 7.686, "c": 16.084, "alpha": 82.45, "beta": 88.45, "gamma": 85.25}, "sites": [["Co", "2i", 0.0933, 0.7395, 0.2391], ["Co", "2i", 0.1184, 0.818, 0.563], ["Co", "2i", 0.2734, 0.392, 0.039], ["Co", "2i", 0.3463, 0.4011, 0.3668], ["Co", "2i", 0.4952, 0.0322, 0.1621], ["As", "2i", 0.0135, 0.7341, 0.775], ["As", "2i", 0.1965, 0.3776, 0.5761], ["As", "2i", 0.2084, 0.8214, 0.0268], ["As", "2i", 0.3781, 0.3887, 0.8285], ["As", "2i", 0.3782, 0.965, 0.3687], ["O", "1a", 0, 0, 0], ["O", "2i", 0.0593, 0.6267, 0.3611], ["O", "2i", 0.0522, 0.643, 0.0239], ["O", "2i", 0.0841, 0.2565, 0.3248], ["O", "2i", 0.0955, 0.5054, 0.7933], ["O", "2i", 0.153, 0.3288, 0.4797], ["O", "2i", 0.1434, 0.9413, 0.4398], ["O", "2i", 0.2145, 0.2459, 0.1519], ["O", "2i", 0.2658, 0.8384, 0.781], ["O", "2i", 0.248, 0.1947, 0.8256], ["O", "2i", 0.2816, 0.8387, 0.1266], ["O", "2i", 0.2756, 0.9536, 0.2711], ["O", "2i", 0.3374, 0.5668, 0.5738], ["O", "2i", 0.4037, 0.5567, 0.2457], ["O", "2i", 0.4114, 0.223, 0.6271], ["O", "2i", 0.4374, 0.4595, 0.9202], ["O", "2i", 0.4537, 0.8697, 0.6132], ["O", "2i", 0.4539, 0.8364, 0.9604]], "relaxed_in": "r²SCAN+U (U = 2.3 eV on Co)", "before_relaxation": {"source": "a measured one from the Crystallography Open Database", "space_group": "P-1", "cell": {"a": 5.333, "b": 7.679, "c": 16.043, "alpha": 82.92, "beta": 88.47, "gamma": 85.23}, "sites": [["Co", "2i", 0.0925, 0.7448, 0.2382], ["Co", "2i", 0.1196, 0.8208, 0.5627], ["Co", "2i", 0.2737, 0.3921, 0.0383], ["Co", "2i", 0.3378, 0.4077, 0.3657], ["Co", "2i", 0.4968, 0.0327, 0.1616], ["As", "2i", 0.0072, 0.7361, 0.7756], ["As", "2i", 0.1984, 0.3787, 0.576], ["As", "2i", 0.2071, 0.8247, 0.026], ["As", "2i", 0.379, 0.3921, 0.8282], ["As", "2i", 0.3838, 0.9659, 0.3695], ["O", "1a", 0, 0, 0], ["O", "2i", 0.0542, 0.6294, 0.3598], ["O", "2i", 0.0539, 0.6457, 0.0214], ["O", "2i", 0.0819, 0.258, 0.3243], ["O", "2i", 0.0989, 0.5107, 0.7946], ["O", "2i", 0.1466, 0.3319, 0.4798], ["O", "2i", 0.1523, 0.9474, 0.4415], ["O", "2i", 0.2252, 0.2478, 0.1533], ["O", "2i", 0.2437, 0.8504, 0.7845], ["O", "2i", 0.2519, 0.1984, 0.8244], ["O", "2i", 0.2769, 0.8432, 0.1255], ["O", "2i", 0.2819, 0.9522, 0.2724], ["O", "2i", 0.3408, 0.5656, 0.5755], ["O", "2i", 0.4012, 0.5587, 0.2453], ["O", "2i", 0.4145, 0.2232, 0.6223], ["O", "2i", 0.4415, 0.4587, 0.9205], ["O", "2i", 0.4459, 0.8673, 0.6176], ["O", "2i", 0.4549, 0.8388, 0.9612]]}}, "values": {"formation_energy_eV_per_atom": -1.424, "energy_above_hull_meV_per_atom": 14, "band_gap_eV": 2.54, "gap_is_direct": false, "least_direct_gap_eV": 2.64, "density_g_per_cm3": 4.84, "volume_Å3_per_atom": 11.85, "magnetic_order": "antiferromagnetic", "kind_of_order_is_decided_in_this_method": false, "net_moment_μB_per_formula_unit": 0.0, "dimensions_of_bonding": 3, "is_polar": false, "nearest_neighbours_Å": {"As–O": 1.63, "Co–O": 1.99}, "neighbours": {"Co1, Co2, Co3 and Co4": "6 O at 2.01 to 2.33 Å", "Co5": "6 O at 1.99 to 2.13 Å [CoO₆ octahedron, angles 76 to 107°]", "As1, As2, As3, As4 and As5": "4 O at 1.63 to 1.76 Å", "O1": "2 As at 1.71 Å (180° apart)", "O2, O3, O4, O6, O7, O8, O10, O11, O12, O13, O14, O16, O17 and O18": "1 As at 1.67 to 1.70 Å and 2 Co at 2.01 to 2.25 Å", "O5": "2 As at 1.76 Å (130° apart) and 1 Co at 2.33 Å", "O9": "1 As at 1.63 Å and 1 Co at 1.99 Å (As–O–Co 155°)", "O15": "2 As at 1.72 and 1.75 Å (152° apart)"}, "shortest_distances_of_other_pairs_Å": {"Co–Co": 3.18}, "lowest_mixture_of_other_formulas": [{"formula": "Co3(AsO4)2", "space_group": "P2_1/c", "share_of_atoms": 0.591, "formation_energy_eV_per_atom": -1.437, "structure_is_from": "the Materials Project"}, {"formula": "CoAs2O6", "space_group": "P-31m", "share_of_atoms": 0.409, "formation_energy_eV_per_atom": -1.44, "structure_is_from": "the Materials Project"}], "energy_above_that_mixture_meV_per_atom": 14}, "measured": ["Measured at 295 K: a = 5.333 Å, b = 7.679 Å, c = 16.043 Å, α = 82.92°, β = 88.47° and γ = 85.23° (Weil and Stöger, Acta Crystallographica B, 2010; COD 2104872). The relaxed volume is 0.3% larger. In the measured cell, the relaxed fractional coordinates put every atom within 0.16 Å of its measured place.", "Measured: volume 11.81 Å³/atom (295 K, diffraction)."], "notes_on_the_results": {"notes": ["Through its 6 O, Co1 shares edges with 2 Co and 1 As, and corners with 1 Co (Co–O–Co 133°) and 5 As. Through their 6 O, Co2 to Co4 each share edges with 3 Co, and corners with 6 As. Through its 6 O, Co5 shares edges with 2 Co, and corners with 1 Co (Co–O–Co 133°) and 6 As. Through their 4 O, As1 to As3 and As5 each share corners with 6 Co and 1 As (As–O–As 130 to 180°). Through its 4 O, As4 shares an edge with 1 Co, and corners with 5 Co and 1 As (As–O–As 130°).", "Another structure of this formula, one built by analogy with a form of Mn₂As₂O₇, in space group P1, lies 4 meV per atom above the crystal, which counts as a tie, and its volume is about 2% larger.", "The relaxed crystal is itself among the listed phases, one from the Materials Project, and the Materials Project or the COD lists a sample in its space group.", "The magnetic order is undecided, since the lowest states are too close to rank with confidence.", "Occupations of the d shells' natural orbitals, out of 1 for each spin, with U = 2.3 eV on Co: Co1, majority 1.00 × 3, 0.99 × 2 and minority 1.00, 0.99, 0.11, 0.08, 0.05; Co2, majority 1.00 × 3, 0.99 × 2 and minority 1.00, 0.99, 0.10, 0.09, 0.03; Co3, majority 1.00 × 3, 0.99 × 2 and minority 0.99 × 2, 0.10, 0.09, 0.03; Co4, majority 1.00 × 3, 0.99 × 2 and minority 0.99 × 2, 0.11, 0.08, 0.04. Other sites are left out.", "The electrons with a U may settle in several states, and the search for others didn't end, so a lower one may have been missed."]}, "run_times": {"relaxation_and_ground_state": ["The learned potential PET-OMat, first guess at the structure, which DFT may not use (55 atoms): 13 s on 4 vCPUs (Intel Xeon).", "r²SCAN+U single point, 2 runs (55 atoms, 18 k-points, spin-polarised): 1.9 to 4.9 min each on 4 vCPUs.", "r²SCAN+U single point (55 atoms, 60 k-points, spin-polarised): 14 s on one H100 GPU.", "r²SCAN+U single point, 3 runs (spin-polarised): from 2.7 min (110 atoms, 6 k-points, light settings) to 16 min (110 atoms, 36 k-points) on 16 vCPUs, summing to 27 min.", "r²SCAN+U search for the lowest filling of the orbitals, with its SCF unconverged, 2 runs (spin-polarised, light settings): 3.9 min (55 atoms, 6 k-points) and 17 min (110 atoms, 3 k-points) on 4 vCPUs (AMD EPYC 9R45).", "r²SCAN+U relaxation (55 atoms, 18 k-points, spin-polarised, 12 steps): 6.4 min on 16 vCPUs (AMD EPYC).", "r²SCAN+U single point, 66 runs: from 13 s (55 atoms, 18 k-points, light settings) to 13 min (55 atoms, 72 k-points, spin-polarised) on 16 vCPUs (AMD EPYC), summing to 2.7 h.", "r²SCAN+U single point with band energies, 2 runs (110 atoms, 36 k-points, spin-polarised): 4.0 min (bands at 14 k-points) and 6.9 min (bands at 46 k-points) on 16 vCPUs (AMD EPYC).", "Together these used 58 vCPU-hours and 14 s of an H100."]}}